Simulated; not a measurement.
{"formula": "Y8SiTe4S3", "space_group": "R-3m", "property": "relaxed structure and formation energy", "method": {"name": "r²SCAN+rVV10", "program": "dft"}, "notes": ["A learned potential took the relaxation's first steps, and DFT finished it. No distortion of lower symmetry was looked for, except any that an order of spins or orbitals brings, so the crystal may be unstable against one.", "The values with spin–orbit coupling rest on a further run, with no atom moved. All the others leave it out.", "The hull is built from a list of measured and predicted phases of these elements, in the same method. Most of those were relaxed by a learned potential and then loosely by DFT, which in a few left the potential's cell as it was.", "In our tests the cohesive energies of 22 transition metals missed by 0.4 eV per atom on average, and a compound carries its elements' errors in proportion.", "The states at the Fermi level are averaged over about 0.1 eV.", "A label such as Y1 counts that element's sites, in the structure's order.", "Our list of phases has no other structure of this formula, so none was compared."], "values": {"formation_energy_eV_per_atom": -1.81, "energy_above_hull_meV_per_atom": 20, "cohesive_energy_eV_per_atom": 5.49, "band_gap_eV": 0.0, "states_at_fermi_level_per_eV_per_atom": 0.4, "unenhanced_sommerfeld_coefficient_mJ_per_K2_per_mol_of_atoms": 0.94, "density_g_per_cm3": 5.51, "volume_Å3_per_atom": 25.34, "magnetic_order": "none", "formation_energy_with_spin_orbit_eV_per_atom": -1.806, "band_gap_with_spin_orbit_eV": 0.0, "states_at_fermi_level_with_spin_orbit_per_eV_per_atom": 0.4, "dimensions_of_bonding": 3, "is_polar": false, "nearest_neighbours_Å": {"Y–S": 2.77, "Y–Si": 2.78, "Y–Te": 3.11}, "neighbours": {"Y1": "3 S at 2.77 Å and 3 Te at 3.13 Å [YS₃Te₃ octahedron, angles 82 to 95°]", "Y2": "1 Si at 2.78 Å, 2 S at 2.78 Å and 3 Te (2 at 3.11 and 1 at 3.12 Å)", "Si": "6 Y at 2.78 Å [octahedron, angles 85 to 95°]", "Te1": "6 Y at 3.12 Å", "Te2": "6 Y (4 at 3.11 and 2 at 3.13 Å)", "S": "6 Y (2 at 2.77 and 4 at 2.78 Å)"}, "shortest_distances_of_other_pairs_Å": {"Y–Y": 3.75}, "lowest_mixture_of_other_formulas": [{"formula": "Y2TeS", "space_group": "P6_3/mmc", "share_of_atoms": 0.6, "formation_energy_eV_per_atom": -1.982, "structure_is_by_analogy": true}, {"formula": "Y3SiTe2", "space_group": "Fddd", "share_of_atoms": 0.3, "formation_energy_eV_per_atom": -1.46, "structure_is_by_analogy": true}, {"formula": "Y4SiS3", "space_group": "I4/mmm", "share_of_atoms": 0.1, "formation_energy_eV_per_atom": -2.028, "structure_is_from": "the Materials Project"}], "energy_above_that_mixture_meV_per_atom": 20}, "structure": {"cell": {"a": 8.181, "c": 20.987}, "sites": [["Y", "6c", 0, 0, 0.2647], ["Y", "18h", 0.1662, 0.8338, 0.0699], ["Si", "3a", 0, 0, 0], ["Te", "3b", 0, 0, 0.5], ["Te", "9d", 0.5, 0, 0.5], ["S", "9e", 0.5, 0, 0]], "relaxed_in": "r²SCAN+rVV10", "before_relaxation": {"source": "a calculated one from the Alexandria database", "space_group": "R-3m", "cell": {"a": 8.222, "c": 21.112}, "sites": [["Y", "6c", 0, 0, 0.2649], ["Y", "18h", 0.1662, 0.8338, 0.0698], ["Si", "3a", 0, 0, 0], ["Te", "3b", 0, 0, 0.5], ["Te", "9d", 0.5, 0, 0.5], ["S", "9e", 0.5, 0, 0]]}}, "notes_on_the_results": {"notes": ["Through its 3 Te and 3 S, Y1 shares edges with 12 Y, and corners with 6 Y (Y–S/Te–Y 180°). Through its 3 Te and 2 S, Y2 shares edges with 8 Y, and corners with 9 Y (Y–S/Te–Y 82 to 180°). That count leaves out Si.", "The formation energy is relative to hcp Y (ferromagnetic in r²SCAN+rVV10, unlike the real metal; the moments lower that metal by about 40 meV per Y atom), diamond Si, trigonal Te and orthorhombic S₈.", "No lower state came from starting with parallel spins."], "on_the_method": {"known_error": "On compounds with a large volume per atom in our tests, it missed measured formation enthalpies by 0.06 eV per atom and volumes by 1.7% on average. Its competing phases and elements may have used any of our builds. Put on one zero, their energies agreed within 0.13 meV per atom in nine of ten, but about one magnetic run in fifty ended in another state."}}, "run_times": {"relaxation_and_ground_state": ["The learned potential PET-MAD, first guess at the structure, which DFT may not use (16 atoms): 12 s on 4 vCPUs (AMD EPYC).", "r²SCAN+rVV10 single point, 2 runs (16 atoms): 10 s (108 k-points, light settings) and 15 s (3×3×3 k-mesh, spin-polarised) on 4 vCPUs (AMD EPYC).", "r²SCAN+rVV10 single point, 3 runs (16 atoms): from 10 s (108 k-points, spin-polarised, light settings) to 20 s (8×8×8 k-mesh) on 16 vCPUs, summing to 40 s.", "r²SCAN+rVV10 relaxation (16 atoms, 98 k-points, 5 steps): 15 s on 16 vCPUs (AMD EPYC).", "r²SCAN+rVV10 single point with band energies (16 atoms, 5×5×5 k-mesh, bands at 65 k-points): 14 s on 16 vCPUs (AMD EPYC).", "r²SCAN+rVV10 single point with density of states (16 atoms, 4×4×4 k-mesh, 8×8×8 k-mesh for the density of states): 13 s on 16 vCPUs (AMD EPYC).", "r²SCAN+rVV10+SOC single point with density of states (16 atoms, 4×4×4 k-mesh, 8×8×8 k-mesh for the density of states): 41 s on 16 vCPUs (AMD EPYC).", "Together these used 35 vCPU-minutes."]}}